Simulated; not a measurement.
{"formula": "YTiAs", "space_group": "I4/mmm", "property": "electric field gradients and quadrupole couplings", "method": {"name": "r²SCAN", "program": "dft", "known_error": "In our tests on 74 crystals, none a known magnet or with a U, 83 quadrupole couplings lay typically 10% from the measured ones, but small ones can be far off, and in four salts with nearly degenerate d orbitals Fe's Mössbauer splittings were mostly 1.6 to 3 times too large."}, "notes": ["The gradients are for atoms at rest. Vzz is the tensor's principal value of largest size. A coupling is the size of eQVzz/h, for the isotope's tabulated quadrupole moment Q (Stone, IAEA, INDC(NDS)-0833, 2021).", "The gradients are those of the magnetic state, whose order, uneven filling of the orbitals or slight distortion can give a site a gradient or an asymmetry that the structure's symmetry forbids. Where it makes a site's atoms differ, the largest is given. An NQR line leaves out the hyperfine field of that order, which would split it.", "The remaining notes are on the crystal's structure and ground state.", "r²SCAN can give a metal moments that are too large, or that the real one lacks, and can choose the wrong order."], "caution": "Some of these results are doubtful; see the notes after them.", "values": {"sites": {"Y": {"Vzz_1e21_V_per_m2": -2.38, "asymmetry": 0.0}, "Ti": {"Vzz_1e21_V_per_m2": -3.45, "asymmetry": 0.21, "isotope": "49Ti", "quadrupole_coupling_size_MHz": 20.6, "highest_NQR_line_MHz": 4.4}, "As": {"Vzz_1e21_V_per_m2": 2.43, "asymmetry": 0.34, "Vzz_axis": "along c (towards a neighbouring Y)", "isotope": "75As", "quadrupole_coupling_size_MHz": 18.3, "highest_NQR_line_MHz": 9.33}}}, "structure": {"cell": {"a": 4.007, "c": 15.267}, "sites": [["Y", "4e", 0, 0, 0.1746], ["Ti", "4c", 0, 0.5, 0], ["As", "4e", 0, 0, 0.375]], "relaxed_in": "r²SCAN", "starting_structure": "a calculated one from the Alexandria database"}, "ground_state": {"method": "r²SCAN", "program": "dft", "energy_above_hull_meV_per_atom": 88, "magnetic_order": "antiferromagnetic"}, "notes_on_the_results": {"notes": ["By Löwdin's projections, As's p orbital along the axis of Vzz holds 1.34 electrons, and the two across it 1.34 each on average. These counts move charge from anions to cations, so they compare only between sites with like neighbours, and to about 0.03 electron. In our tests an imbalance of under 0.2 electron followed the gradient poorly.", "At Y and Ti, a coarser mesh of k-points may change the gradient by up to a quarter, or by 0.04 × 10²¹ V/m² where it is small.", "The remaining notes are on the crystal's structure and ground state.", "In its magnetic order, a distortion strains the crystal by up to 0.3%, which is averaged out in the structure that is given."]}, "run_times": {"this_property": ["r²SCAN single point with electric field gradients, 2 runs (12 atoms, spin-polarised): 35 s (420 k-points) and 49 s (864 k-points) on 16 vCPUs (AMD EPYC).", "r²SCAN single point (12 atoms, 400 k-points, spin-polarised): 37 s on 16 vCPUs (AMD EPYC).", "Together these used 32 vCPU-minutes."]}}